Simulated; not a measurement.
{"formula": "C32H28F6N8O4Zn", "space_group": "P-1", "property": "point defect", "of": {"defect": "Cl on F's site", "site": ["F", "2i", 0.4954, 0.999, 0.662]}, "method": {"name": "HSE06 supercell at one k-point, with the atoms held where r²SCAN+rVV10 left them after a search in PBEsol, and corrected for its size", "program": "VASP 6.6.1, with our DFT code for the band gap and the permittivities, and pydefect 0.10.1 for the correction"}, "notes": ["Charges from +2 to −2 were calculated, in a supercell of 79 atoms whose images lie 8.5 Å apart. There, at one mean-value k-point, away from Γ, VASP relaxed 18 defect structures with PBEsol, and then, with r²SCAN+rVV10, the best at each charge that the defect held. A relaxation stops, often at its first step in the second functional, once it is predicted to gain under 4 meV more in the first or 8 meV in the second, and that gain is counted. One that runs out of steps may have up to 50 meV left. The size correction (after Kumagai and Oba) uses a static permittivity of 3.3 to 3.6 by axis. Of three sites it is on the one that is lowest at a charge of 0, by 0.07 and 0.10 eV in PBEsol. Its other charges were started only there, and on another site its levels may differ.", "An electron that might trap itself beside it wasn't sought. Only the nearest neighbours are listed, so longer bonds may be left out.", "The remaining notes are on the crystal's structure and ground state.", "The gap in r²SCAN+rVV10 is typically 20 to 30% too narrow, by our tests."], "caution": "Some of these results are doubtful; see the notes after them.", "values": {"host_band_gap_eV": 5.27, "stable_charges": [0, -1, -2], "transition_levels": [{"charges": "0/-1", "above_valence_band_eV": 4.55, "below_conduction_band_eV": 0.72}, {"charges": "-1/-2", "above_valence_band_eV": 5.0, "below_conduction_band_eV": 0.27}]}, "structure": {"cell": {"a": 8.549, "b": 9.189, "c": 11.257, "alpha": 83.12, "beta": 69.02, "gamma": 68.01}, "sites": [["Zn", "1a", 0, 0, 0], ["C", "2i", 0.0108, 0.3094, 0.3957], ["C", "2i", 0.018, 0.184, 0.2063], ["C", "2i", 0.0958, 0.6302, 0.0623], ["C", "2i", 0.1036, 0.9067, 0.608], ["C", "2i", 0.1063, 0.9844, 0.703], ["C", "2i", 0.1611, 0.5715, 0.5238], ["C", "2i", 0.2204, 0.5133, 0.103], ["C", "2i", 0.2278, 0.5923, 0.3933], ["C", "2i", 0.2574, 0.4424, 0.58], ["C", "2i", 0.2694, 0.7339, 0.0894], ["C", "2i", 0.3583, 0.0917, 0.8795], ["C", "2i", 0.3898, 0.4853, 0.3182], ["C", "2i", 0.4188, 0.3354, 0.5053], ["C", "2i", 0.4676, 0.5081, 0.1774], ["C", "2i", 0.4843, 0.3565, 0.3749], ["C", "2i", 0.4674, 0.9915, 0.2329], ["O", "2i", 0.2606, 0.0107, 0.9149], ["O", "2i", 0.3383, 0.2202, 0.9177], ["N", "2i", 0.0232, 0.8004, 0.6673], ["N", "2i", 0.0306, 0.9262, 0.8184], ["N", "2i", 0.1283, 0.7673, 0.0537], ["N", "2i", 0.3292, 0.5814, 0.12], ["H", "2i", -0.0159, 0.6263, 0.0408], ["H", "2i", 0.0897, 0.3663, 0.3213], ["H", "2i", 0.0926, 0.2423, 0.4532], ["H", "2i", 0.0885, 0.2484, 0.1352], ["H", "2i", 0.1535, 0.914, 0.5058], ["H", "2i", 0.1597, 0.0755, 0.6963], ["H", "2i", 0.1518, 0.6929, 0.35], ["H", "2i", 0.2058, 0.4259, 0.682], ["H", "2i", 0.2498, 0.3889, 0.1131], ["H", "2i", 0.3329, 0.814, 0.0929], ["H", "2i", 0.3913, 0.7288, 0.6836], ["H", "2i", 0.444, 0.6053, 0.8694], ["H", "2i", 0.4936, 0.2346, 0.5482], ["H", "2i", 0.4539, 0.4159, 0.8416], ["F", "2i", 0.3475, 0.9185, 0.2678], ["F", "2i", 0.3829, 0.1398, 0.2031], ["F", "2i", 0.4954, 0.999, 0.662]], "relaxed_in": "r²SCAN+rVV10", "starting_structure": "a measured one from the Crystallography Open Database"}, "ground_state": {"method": "r²SCAN+rVV10", "program": "our DFT code", "energy_above_hull_meV_per_atom": 280, "magnetic_order": "none"}, "notes_on_the_results": {"notes": ["VASP then ran HSE06 on three of the defect's structures and on the perfect cell, with the atoms held. Those are the states that were stable in r²SCAN or might become so, and the hybrid hasn't tested any other charge. The valence-band top is the perfect cell's highest level, moved by r²SCAN's step from its k-point to the true top, and the gap of 5.3 eV is HSE06's by our DFT code.", "As the Fermi level rises through the gap, the defect's charge goes from 0 to −1, then −2. (0/−1) lies 4.55 eV above the valence-band top and 0.72 eV below the conduction-band bottom. (−1/−2) lies 5.00 eV above the valence-band top and 0.27 eV below the conduction-band bottom. No positive state was found to be stable in the gap.", "Counting from the valence-band top, the study from r²SCAN+rVV10's energies, in the same gap, has (0/−1) at 4.28 eV; (−1/−2) at 4.84 eV.", "At a charge of 0, it has 1 C at 1.77 Å, where F had 1 C at 1.35 Å, and lies 0.5 Å off the site. At a charge of −1, with one unpaired electron and 59% of the atoms' spin on one C, it has 4 H at 2.35 to 2.78 Å and 1 C at 2.67 Å, where F had 1 C at 1.35 Å and 2 H at 2.38 to 2.58 Å, and lies 1.0 Å off the site. At a charge of −2, it has 5 H at 2.32 to 2.82 Å, where F had 1 C at 1.35 Å and 2 H at 2.38 to 2.58 Å (of which 1 C is now 3.69 Å away), and lies 1.2 Å off the site, and one C atom has moved 1.4 Å away from the defect's site.", "That near the conduction-band bottom, and at so high a charge, (−1/−2) may not lie in the gap at all, given the error of the correction for the cell's size.", "HSE06 often makes so wide a gap too narrow, by a few tenths of an eV or, in the widest, by over 2 eV, so levels may lie further from one edge or both than is given, and one just inside the true gap may be missed."], "on_the_method": {"known_error": "This sort of defect wasn't checked systematically, but donors' levels deeper than 0.1 eV were 0.3 eV from measured ones on average, and anion vacancies' 0.5 eV."}}, "run_times": {"this_property": ["Our DFT code, r²SCAN single point, 2 runs (79 atoms): 7 s (18 k-points) and 25 s (60 k-points) on 16 vCPUs (AMD EPYC).", "Our DFT code, r²SCAN single point with band energies, 4 runs (79 atoms): from 15 s (18 k-points, bands at 15 k-points) to 44 s (36 k-points, bands at 4 k-points) on 16 vCPUs, summing to 2.2 min.", "Our DFT code, HSE06 single point with band energies (79 atoms, 12 k-points, bands at 2 k-points): 5.1 min on 32 vCPUs (Intel Xeon).", "Our DFT code, r²SCAN DFPT Γ-point phonons, permittivity and Born charges with their ground state (79 atoms, 18 k-points, further k-points of its own for the field's response): 3.1 min on 16 vCPUs (AMD EPYC).", "pydefect, finite-size charge corrections, 17 runs: 2 to 3 s each on 4 vCPUs, summing to 39 s.", "Its runs, timed or not, include those on the perfect crystal, and the semilocal search for the defect's structures."]}}